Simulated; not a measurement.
{"formula": "Mg2CoWO6", "space_group": "P2_1/c", "property": "band gap", "method": {"name": "HSE06, without phonons or spin–orbit coupling, but for the values that name the coupling", "program": "dft", "known_error": "In our tests on 44 magnetic insulators of 3d metals, HSE06 missed the measured gap, mostly an edge of absorption, by 0.7 eV on average, and was usually too wide."}, "notes": ["Whether the gap is direct is judged in the zone of the magnetic cell, which is twice as large as the crystal's primitive cell and folds its bands.", "Excitations within a partly filled d shell can absorb light far below this gap.", "That is with the moments along c, and is only an estimate, since a magnet's band edges may be other states in the two methods.", "The remaining notes are on the crystal's structure and ground state.", "r²SCAN+U can choose the wrong magnetic order, or give one to a crystal that really has none."], "values": {"band_gap_eV": 3.56, "gap_type": "indirect, but nearly direct", "least_direct_gap_eV": 3.59, "band_gap_with_spin_orbit_eV": 3.48, "sizes_of_the_largest_moments_within_atomic_spheres_μB": {"Co": 2.58}}, "structure": {"cell": {"a": 5.107, "b": 5.279, "c": 9.187, "beta": 123.55}, "sites": [["Mg", "4e", 0.2243, 0.0502, 0.7308], ["Co", "2a", 0, 0, 0], ["W", "2d", 0.5, 0, 0.5], ["O", "4e", 0.1348, 0.1763, 0.4504], ["O", "4e", 0.2438, 0.701, 0.409], ["O", "4e", 0.401, 0.0856, 0.2695]], "relaxed_in": "r²SCAN+U (U = 2.3 eV on Co and 3 eV on W)", "starting_structure": "a calculated one from the Materials Project"}, "ground_state": {"method": "r²SCAN+U", "program": "dft", "energy_above_hull_meV_per_atom": 72, "band_gap_eV": 2.89, "band_gap_with_spin_orbit_eV": 2.81, "magnetic_order": "antiferromagnetic"}, "notes_on_the_results": {"notes": ["The gap with spin–orbit coupling is HSE06's, less the 0.08 eV that the coupling takes from the gap in r²SCAN+U on this structure.", "The remaining notes are on the crystal's structure and ground state.", "Another structure of this formula, one from the Materials Project in space group R3, lies 41 meV per atom below the crystal."]}, "run_times": {"this_property": ["HSE06 single point with band energies (40 atoms, 16 k-points, bands at 1 k-point, spin-polarised): 2.7 min on 16 vCPUs (AMD EPYC)."]}}